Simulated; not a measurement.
{"formula": "CaSnF6", "space_group": "R-3", "property": "band gap under pressure", "method": {"name": "r²SCAN, from cells of slightly less and more volume with the shape and atoms relaxed, at 0 K", "program": "dft", "known_error": "In our tests of r²SCAN on nine mostly stiff crystals without moments, the gap's dE/d ln V was on average 1.0 eV from the measured one and its dE/dP 7 meV per GPa, though a soft crystal's error per GPa can be many times that."}, "notes": ["The slopes leave out spin–orbit coupling, which can change them.", "The remaining notes are on the crystal's structure and ground state.", "The gap of a halide in r²SCAN is typically 25 to 35% too narrow, by our tests."], "caution": "Some of these results are doubtful; see the notes after them.", "values": {"gap_slope_with_pressure_meV_per_GPa": 109, "gap_slope_with_log_volume_eV": -0.42, "least_direct_gap_slope_with_log_volume_eV": -0.42, "hydrostatic_bulk_modulus_GPa": 3.8}, "structure": {"cell": {"a": 5.678, "c": 14.707}, "sites": [["Ca", "3a", 0, 0, 0], ["Sn", "3b", 0, 0, 0.5], ["F", "18f", 0.0237, 0.4214, 0.2442]], "relaxed_in": "r²SCAN", "starting_structure": "a calculated one from the Materials Project"}, "ground_state": {"method": "r²SCAN", "program": "dft", "energy_above_hull_meV_per_atom": 0, "band_gap_eV": 6.7, "band_gap_with_spin_orbit_eV": 6.69, "magnetic_order": "none"}, "notes_on_the_results": {"notes": ["With 2% less and more volume (steps of 0.02 in ln V), and the shape and atoms relaxed, the pressure changes by +0.06 and −0.09 GPa, which is a bulk modulus of 3.8 GPa. Each 1% of volume changes a by 0.58% and c by −0.16%.", "The r²SCAN gap changes by +7 meV when squeezed and by −10 meV when stretched, so dE/d ln V is −0.42 eV and dE/dP is 109.4 meV per GPa.", "The gap stays direct, so the least direct gap has nearly the same slope.", "A slope of under 1 eV in the volume is within the method's error, so even its sign is unsure."]}, "run_times": {"this_property": ["r²SCAN relaxation in a fixed cell, 5 runs (8 atoms, 7×7×7 k-mesh): from 5 s (3 steps) to 9 s (2 steps) on 16 vCPUs (AMD EPYC), summing to 36 s.", "r²SCAN single point with band energies, 3 runs (8 atoms, 4×4×4 k-mesh, bands at 43 k-points): 6 to 7 s each on 4 vCPUs (AMD EPYC), summing to 19 s.", "Together these used 11 vCPU-minutes."]}}